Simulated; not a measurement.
{"formula": "BaCa2In6O12", "space_group": "P-6", "property": "Seebeck coefficient against doping and temperature", "of": {"carriers": "electrons"}, "method": {"name": "Boltzmann equation at a constant relaxation time, on r²SCAN's bands with spin–orbit coupling", "program": "The DFT code and BoltzTraP2 26.3.1", "known_error": "In our only tests with gaps over 1 eV in r²SCAN, on three oxides and TiCoSb, whose gaps reach 2.2 eV, it fell short of all 14 measured coefficients, typically by a third. Our checks add no k-points between the lines that a note describes, so a value can occasionally be off by several times what they show, above all where many bands cross near an edge, as in a supercell."}, "notes": ["Each mass is that of one parabolic band with as many electrons and the same conductivity or Seebeck coefficient.", "The values without an axis are for grains of all orientations side by side.", "While one sign of carrier conducts, the coefficient depends on how the relaxation time changes with energy, and not on its length. The second set of values has scattering in proportion to the density of states, which in doped crystals missed measurements by more, nearly always falling short, and sometimes had the wrong sign.", "The highest power factor is sought among the dopings of 10¹⁷ to 10²¹ per cm³ that give the coefficient the carriers' own sign, and leave the Fermi level within 0.5 eV of the gap.", "Doping only moves the Fermi level in the static crystal's bands, which is crude at 10²¹ per cm³. Phonon drag and polarons are left out, and whether the crystal can be so doped or so heated isn't calculated.", "The remaining notes are on the crystal's structure and ground state.", "The gap in r²SCAN is typically 20 to 30% too narrow, by our tests."], "caution": "Some of these results are doubtful; see the notes after them.", "values": {"net_doping_per_cm3": [1e+18, 1e+19, 1e+20, 1e+21], "seebeck_coefficient_microvolt_per_K": {"300 K": [-329, -148, -40, null], "600 K": [-419, -227, -78, null], "900 K": [-473, -278, -111, null]}, "seebeck_coefficient_with_scattering_by_density_of_states_microvolt_per_K": {"300 K": [-284, -111, -22, null], "600 K": [-370, -182, -46, null], "900 K": [-421, -228, -70, null]}, "seebeck_coefficient_by_axis_microvolt_per_K": {"a": {"300 K": [-329, -148, -40, null], "600 K": [-419, -227, -78, null], "900 K": [-473, -278, -111, null]}, "c": {"300 K": [-329, -148, -40, null], "600 K": [-419, -228, -78, null], "900 K": [-473, -279, -112, null]}}, "conductivity_over_relaxation_time_1e18_per_ohm_m_s": {"300 K": [0.099, 0.98, 8.8, null], "600 K": [0.096, 0.95, 8.7, null], "900 K": [0.092, 0.91, 8.5, null]}, "conductivity_over_relaxation_time_by_axis_1e18_per_ohm_m_s": {"a": {"300 K": [0.096, 0.95, 8.5, null], "600 K": [0.093, 0.92, 8.4, null], "900 K": [0.089, 0.88, 8.2, null]}, "c": {"300 K": [0.11, 1.0, 9.4, null], "600 K": [0.1, 1.0, 9.3, null], "900 K": [0.099, 0.98, 9.1, null]}}, "fermi_level_above_the_conduction_band_bottom_eV": {"300 K": [-0.03, 0.05, 0.26, null], "600 K": [-0.12, 0.01, 0.25, null], "900 K": [-0.23, -0.04, 0.24, null]}, "conductivity_mass_in_electron_masses": {"300 K": [0.28, 0.29, 0.32, null], "600 K": [0.29, 0.3, 0.32, null], "900 K": [0.31, 0.31, 0.33, null]}, "seebeck_mass_in_electron_masses": {"300 K": [0.28, 0.28, 0.29, null], "600 K": [0.28, 0.28, 0.29, null], "900 K": [0.28, 0.29, 0.29, null]}, "highest_power_factor_over_relaxation_time_1e10_W_per_m_K2_s": {"300 K": 2.2, "600 K": 6.0, "900 K": 11}, "doping_at_that_power_factor_per_cm3": {"300 K": 1e+19, "600 K": 4e+19, "900 K": 7e+19}, "seebeck_coefficient_at_that_power_factor_microvolt_per_K": {"300 K": -135, "600 K": -135, "900 K": -135}, "gap_of_these_bands_eV": 2.75}, "structure": {"cell": {"a": 9.907, "c": 3.249}, "sites": [["Ba", "1a", 0, 0, 0], ["Ca", "1c", "1/3", "2/3", 0], ["Ca", "1f", "2/3", "1/3", 0.5], ["In", "3j", 0.005, 0.3531, 0], ["In", "3k", 0.3525, 0.3482, 0.5], ["O", "3j", 0.1126, 0.8019, 0], ["O", "3j", 0.5316, 0.3975, 0], ["O", "3k", 0.1304, 0.5285, 0.5], ["O", "3k", 0.2859, 0.1017, 0.5]], "relaxed_in": "r²SCAN", "starting_structure": "a calculated one from the Materials Project"}, "ground_state": {"method": "r²SCAN", "program": "dft", "energy_above_hull_meV_per_atom": 0, "magnetic_order": "none"}, "notes_on_the_results": {"notes": ["The bands have a gap of 2.75 eV, against a gap of 2.75 eV without spin–orbit coupling.", "Within 0.3 eV of their bottom, the conduction bands have minima at Γ (one valley).", "The sums count the calculated bands' states within 1.2 eV of the band edges, with BoltzTraP2's limit on the Fermi function's argument (fd._FD_XMAX) set to 60. For the second set, our script finds the mean squared velocity at each energy in bins of 0.005 meV, on up to eight randomly shifted k-meshes.", "BoltzTraP2 interpolated the bands from 277 k-points that symmetry leaves distinct, and misses further points near the edges by about 1 meV. The crystal's lattice planes lie up to 8.6 Å apart, so each k-point near a band edge was put on a line of 16 across the zone, at right angles to those planes. As a check, the sums were repeated with lines of half as many, with other random shifts. That changes the given tables of Seebeck coefficients and conductivities by 1% or less, with a coefficient's size taken as at least 86 μV/K and at most 500.", "A null Seebeck coefficient at one doping is where the Fermi level would lie over 0.5 eV beyond the gap, which wasn't calculated.", "The remaining notes are on the crystal's structure and ground state.", "The crystal's relaxation began in space group P3 with 21 atoms in the primitive cell, and ended within 0.03 Å of the higher symmetry of space group P-6."]}, "run_times": {"this_property": ["r²SCAN+SOC single point with band energies, 3 runs (21 atoms, 63 k-points): from 21 s (bands at 15 k-points) to 68 s (bands at 59 k-points) on 16 vCPUs (Intel Xeon), summing to 2.2 min.", "r²SCAN+SOC single point with band energies (21 atoms, 63 k-points, bands at 209 k-points): 6.4 min on 16 vCPUs (Intel Xeon).", "BoltzTraP2, band interpolation and Boltzmann transport, 2 runs (21 atoms, 40 bands): 85 s (156 irreducible k-points) and 87 s (277 irreducible k-points) on 4 vCPUs (AMD EPYC).", "BoltzTraP2, band interpolation and search for valleys (21 atoms, 40 bands, 74 irreducible k-points): 3 s on 4 vCPUs (Intel Xeon).", "Together these used 2.5 vCPU-hours."]}}